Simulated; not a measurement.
{"formula": "CaLaPS", "space_group": "R3m", "property": "piezoelectric response", "method": {"name": "r²SCAN+rVV10, from the Berry phases and stresses of strained cells, the Born charges and the vibrations at Γ, at 0 K, with the response to a field in r²SCAN", "program": "dft", "known_error": "In our tests of r²SCAN on three crystals like wurtzite, d₃₃ was 2 to 20% from the measured one, and a soft crystal's coefficients, or those whose electrons' and atoms' parts largely cancel, can be much further off."}, "notes": ["The coefficients are the independent ones of one domain, in Voigt's notation, with x along a and y in the plane of a and b. e is for a held strain, and d for a free crystal. Both change sign in the inverted crystal.", "The remaining notes are on the crystal's structure and ground state.", "The gap in r²SCAN+rVV10 is typically 20 to 30% too narrow, by our tests."], "values": {"largest_longitudinal_e_C_per_m2": 0.1, "largest_longitudinal_d_pC_per_N": 1.0, "largest_shear_d_pC_per_N": 2.3, "size_of_hydrostatic_d_pC_per_N": 0.7, "largest_longitudinal_g_mV_m_per_N": 5.5, "largest_thickness_coupling_k2_percent": 0.0, "largest_shear_thickness_coupling_k2_percent": 0.2, "largest_clamped_film_e31f_C_per_m2": 0.13, "largest_harvesting_figure_GPa": 0.11, "e_C_per_m2": {"e15": -0.1, "e22": 0.08, "e31": 0.08, "e33": -0.01}, "d_pC_per_N": {"d15": -1.8, "d22": 0.7, "d31": 0.7, "d33": -0.7}, "elastic_constants_GPa": {"C11": 123, "C12": 36.4, "C13": 41.9, "C33": 103, "C44": 47.6, "C14": 9.8}}, "structure": {"cell": {"a": 4.196, "c": 20.209}, "sites": [["Ca", "3a", 0, 0, 0], ["La", "3a", 0, 0, 0.4949], ["P", "3a", 0, 0, 0.7492], ["S", "3a", 0, 0, 0.2504]], "relaxed_in": "r²SCAN+rVV10", "starting_structure": "a calculated one from the Alexandria database"}, "ground_state": {"method": "r²SCAN+rVV10", "program": "dft", "energy_above_hull_meV_per_atom": 77, "magnetic_order": "none"}, "notes_on_the_results": {"notes": ["The longitudinal e is largest in size along (x, y, z) = (0.00, −0.94, 0.35), at −0.10 C/m². Of that, +0.15 comes from the electrons with the atoms held, and −0.25 from the atoms' shifts, to which the vibration at 229 cm⁻¹ (84% P and 11% Ca, by kinetic energy) gives −0.37.", "A plate's most nearly longitudinal thickness vibration has a coupling k² of under 0.1%, however the plate is cut. A shear thickness vibration's k² is up to 0.2%, with the normal along a. Its motion is along (x, y, z) = (0.00, 0.62, 0.78), with an e of 0.13 C/m² in size and a stiffness at zero field of 55.4 GPa. The static permittivity along that normal is 20.6.", "In a film that its substrate holds in the plane, the transverse coefficient e₃₁,f, which is the charge on its faces for a stretch in the plane, is up to 0.13 C/m² in size, with the film's normal along (x, y, z) = (0.00, −0.74, 0.67). With that normal, e₃₁,f is +0.13 C/m² for a stretch along (x, y, z) = (1.00, 0.00, 0.00), against +0.08 for one across that. Of the +0.13, −0.06 comes from the electrons with the atoms held, and +0.19 from the atoms' shifts, to which the vibration at 229 cm⁻¹ (84% P and 11% Ca, by kinetic energy) gives +0.24. The harvesting figure e₃₁,f²/ε is up to 0.11 GPa, with the normal along (x, y, z) = (0.00, 0.48, 0.88), where the film's relative permittivity is 17.1.", "In size, the largest longitudinal d is 1.0 pC/N, along (x, y, z) = (0.00, −0.89, 0.45). The largest voltage coefficient g of a plate with electrodes on its faces, which is d over the free crystal's permittivity, both along its normal, is 5.5 mV m/N, along (x, y, z) = (0.00, −0.83, 0.56). The largest shear coefficient of any cut is 2.3 pC/N in size, with the field along a, and the shear in a plane that contains the field. The hydrostatic coefficient, which is the polarisation that an equal pressure on all sides gives, is 0.7 pC/N in size. For a field along the polar axis, in whichever sense gives the larger result, the least of the three principal strain coefficients is −0.7 pC/N. That is no further from zero than its error of 0.8 pC/N, so its sign isn't settled."]}, "run_times": {"this_property": ["r²SCAN+rVV10 finite-difference Γ-point phonons with their ground state (4 atoms, 256 k-points): 12 s on 16 vCPUs (AMD EPYC).", "r²SCAN DFPT permittivity and Born charges with their ground state (4 atoms, 256 k-points, further k-points of its own for the field's response): 36 s on 4 vCPUs (AMD EPYC).", "r²SCAN+rVV10 single point with Berry-phase polarisation, 5 runs (4 atoms, 8×8×8 k-mesh): 14 to 37 s each on 4 vCPUs (Intel Xeon), summing to 2.1 min.", "Together these used 14 vCPU-minutes."]}}